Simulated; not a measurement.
{"material": "amorphous SiO₂/largely crystalline HfO₂ with an oxide layer of 50% Ba and 50% Y", "family": "dipole layers between amorphous silica and largely crystalline hafnia", "design": {"dopant": "Y", "codopant": "Ba", "share": 50}, "added_cations_1e14_per_cm2": {"Ba": 3.63, "Y": 3.63}, "method": "Learned potentials made this structure. NEP89 quenched the two films, and PET-MAD relaxed them, and then, with every mass set to 25 u, melted the middle of the stack at 5000 K, held it at 3200 K for 4.5 ps, cooled it to 1400 K in 9 ps and then to 100 K, and relaxed it. r²SCAN at 500 eV (PAW, Γ point, dipole correction) then relaxed it for up to 12 steps, towards 0.12 eV/Å. Atoms tagged 0 stayed where the potentials put them, and those tagged 2 moved as one body. The undoped stacks' and crystalline oxides' values were calculated beforehand in the DFT code, with the same PAW files. A threshold shift is the vacuum step of a blank, which is the same stack with a layer of HfO₂, less this stack's.", "check_against_measurements": "This method missed its check: for six elements, differences between mean shifts were 0.32 V off, where 0.25 was allowed and predicting no change gives 0.44. That supports a large change's direction, and not its size. The other quantities are unchecked. No measured shift was compared for Ba. Measured with Y alone, in other stacks: −0.14 V for 0.1 nm of its oxide, and −0.22 V for 0.7 nm (Zheng et al., IEEE Transactions on Electron Devices, 2022).", "limits": "There is no silicon channel, gate metal or fixed charge, and the layer was put at the interface by hand. The potentials have no explicit long-range electrostatics. PET-MAD's energies favour large dipoles more than r²SCAN's do, so it probably exaggerates differences between layers. The slab's free faces can set its gap. The melt's height is fixed by an assumed volume for each oxide, which the added thickness mostly repeats.", "note": "This is one small glass. Its step scatters from glass to glass by 0.6 to 1.2 V, depending on the layer, so only the mean of many is a prediction. A state's shares are as the DFT code divides it among the atoms, and another division would give other shares.", "zero_of_the_shifts": "The blank only adds HfO₂ to HfO₂, which should shift nothing, yet its vacuum step lies 0.26 ± 0.05 V from that of the stack with no layer, for an unknown cause. So the zero of these shifts is unsure by about that much, and those from the blank were mostly more negative than the measured ones.", "threshold_shift_of_all_cells_V": {"mean": -1.091, "standard_error": 0.063, "cells": 128, "mean_from_the_stack_with_no_layer": -0.827}, "r2SCAN": {"vacuum_step_hafnia_less_silica_eV": -0.429, "slab_gap_eV": 3.582, "highest_filled_state_shares": {"O": 0.95, "Si": 0.0, "Hf": 0.04, "Y": 0.0, "Ba": 0.0}, "lowest_empty_state_shares": {"O": 0.59, "Si": 0.05, "Hf": 0.05, "Y": 0.15, "Ba": 0.16}, "threshold_shift_V": -0.661, "largest_force_left_eV_per_angstrom": 0.103, "dopants": {"Ba": {"effective_coordination_number": 4.51, "oxygen_bond_angstrom": 2.658, "share_of_its_oxygens_on_Si": 0.21, "share_of_its_oxygens_on_Hf": 0.74}, "Y": {"effective_coordination_number": 4.58, "oxygen_bond_angstrom": 2.195, "share_of_its_oxygens_on_Si": 0.53, "share_of_its_oxygens_on_Hf": 0.41}}, "Si_O_Si_bridges": 44, "oxygens_on_one_Si": 8, "O_O_bonds": 0}, "structure_from_the_learned_potentials": {"cell_angstrom": [10.5, 10.5, 30.0], "elements": "O O O Si O O Si Si O O O O O O Si O O Si Si O O O Si O O Si Si Si Si O O O Si Si O O O O O O O O O Si O Si O O O O O O Si Si Si O Si O Si O Si O O Si O Si Si O O O O O O O Hf Hf O O O Hf O O O Hf O Hf Hf O O O O Hf O Hf O O Hf O Hf O Hf O O Hf O Hf O O O O O O Hf O O O O Hf Hf Hf O O O O O Hf O Hf O O O Hf Hf Hf O O Hf O Hf O O O O O Y O Y Ba O O O Y O O O Ba Ba O Ba O Y O", "tags": "010101000100110001111001111100000010100001110011001100111000000011110011212111122111122221111111211112222122122221112211222111121211211221221121111111111111111111", "positions_angstrom": [[1.491, 1.993, 9.1], [2.107, 4.301, 10.349], [9.067, 2.102, 5.594], [4.692, 8.967, 12.003], [9.126, 8.83, 7.752], [1.744, 6.146, 12.217], [10.117, 4.784, 8.476], [3.852, 3.66, 6.763], [1.049, 8.034, 7.818], [4.175, 10.126, 10.971], [8.272, 7.332, 5.751], [5.706, 0.946, 8.321], [7.617, 2.313, 9.892], [0.503, 10.084, 9.258], [5.2, 6.271, 7.378], [8.322, 10.027, 5.556], [3.523, 3.583, 8.323], [0.751, 0.887, 10.165], [2.313, 4.678, 11.906], [8.47, 3.923, 12.088], [8.891, 9.251, 12.061], [2.605, 4.09, 5.851], [10.39, 8.672, 8.754], [1.854, 0.722, 11.374], [9.189, 6.601, 12.247], [8.177, 3.772, 10.445], [8.463, 0.267, 11.588], [8.357, 5.358, 12.965], [1.323, 4.971, 6.225], [8.034, 4.657, 5.948], [4.728, 7.453, 6.372], [4.507, 6.543, 8.825], [7.152, 0.854, 9.072], [3.943, 8.838, 6.668], [2.474, 7.748, 10.307], [4.949, 4.838, 6.673], [9.672, 4.411, 9.982], [9.481, 3.463, 7.772], [6.614, 1.457, 5.875], [8.233, 0.871, 7.853], [0.058, 4.29, 5.486], [7.447, 10.356, 10.301], [7.735, 6.105, 16.996], [3.855, 7.894, 9.487], [1.112, 4.947, 7.853], [1.286, 8.006, 6.206], [9.839, 1.076, 11.0], [3.754, 2.23, 10.448], [4.82, 10.1, 6.241], [6.773, 6.34, 7.639], [7.001, 4.802, 10.089], [9.973, 7.797, 10.047], [9.26, 3.594, 6.155], [5.319, 1.043, 6.731], [2.675, 3.024, 9.533], [0.826, 7.371, 15.841], [3.474, 1.0, 11.454], [9.29, 6.03, 7.836], [9.034, 8.709, 6.127], [0.013, 8.662, 5.478], [8.076, 6.075, 6.755], [2.578, 8.879, 5.817], [1.52, 6.485, 5.728], [8.101, 0.973, 6.23], [3.353, 8.268, 12.726], [2.09, 7.667, 11.896], [9.753, 7.965, 11.647], [0.72, 8.425, 12.288], [3.565, 8.89, 8.247], [4.25, 2.17, 6.335], [5.825, 9.231, 13.028], [7.897, 0.985, 12.893], [6.884, 5.266, 23.816], [7.685, 1.898, 18.686], [4.172, 5.503, 23.916], [4.584, 8.922, 20.258], [8.425, 10.009, 19.078], [2.888, 8.526, 19.054], [0.205, 3.846, 16.582], [4.289, 1.601, 23.955], [8.196, 0.152, 23.958], [0.178, 10.164, 20.607], [7.508, 4.112, 20.759], [9.123, 5.264, 20.302], [8.178, 7.024, 19.578], [6.954, 7.194, 23.129], [1.39, 3.459, 22.347], [5.251, 7.216, 24.349], [10.47, 3.384, 23.935], [5.262, 7.054, 20.135], [2.563, 6.426, 20.936], [9.26, 1.48, 19.81], [0.269, 8.521, 18.578], [9.366, 8.644, 20.176], [8.273, 1.205, 21.591], [4.96, 3.505, 20.257], [9.547, 8.974, 23.751], [2.241, 3.501, 20.405], [4.117, 5.33, 19.976], [4.855, 1.187, 18.118], [3.727, 2.124, 19.606], [8.013, 7.952, 24.522], [8.299, 6.076, 21.985], [9.162, 5.003, 23.509], [5.679, 1.85, 22.522], [1.421, 10.199, 18.887], [2.703, 2.01, 22.874], [4.882, 5.29, 22.101], [0.086, 7.077, 20.789], [2.318, 4.916, 23.353], [2.967, 10.393, 24.115], [8.471, 8.907, 22.04], [6.374, 3.772, 22.368], [5.755, 8.747, 18.14], [3.298, 9.224, 21.821], [9.86, 3.431, 19.654], [10.246, 6.663, 23.995], [4.162, 8.83, 23.585], [1.471, 6.927, 19.273], [6.588, 6.933, 18.385], [4.62, 3.551, 24.43], [5.48, 10.411, 24.075], [8.007, 3.19, 23.414], [2.091, 10.201, 16.978], [2.58, 5.425, 18.505], [6.694, 0.186, 18.16], [7.199, 0.383, 16.261], [9.374, 1.695, 23.292], [2.185, 1.859, 15.068], [0.194, 0.246, 23.903], [4.968, 2.351, 15.399], [3.478, 1.136, 16.414], [6.816, 0.01, 22.45], [0.995, 3.628, 18.376], [2.766, 2.596, 17.917], [2.865, 7.244, 23.811], [1.676, 0.114, 22.382], [10.487, 5.608, 18.604], [1.282, 6.721, 22.604], [5.787, 8.665, 22.182], [0.308, 1.797, 21.814], [10.481, 4.904, 21.898], [0.824, 8.69, 22.718], [5.856, 10.455, 20.368], [5.601, 5.715, 11.276], [3.916, 4.688, 12.266], [6.069, 0.485, 14.386], [10.194, 2.72, 14.164], [0.391, 1.423, 18.515], [5.272, 5.45, 18.212], [5.009, 7.898, 10.732], [9.858, 5.86, 16.358], [9.055, 5.046, 14.38], [1.647, 3.628, 12.897], [2.683, 0.563, 20.293], [3.542, 7.966, 16.426], [0.301, 9.519, 15.218], [4.152, 1.334, 12.862], [6.615, 3.566, 17.136], [4.408, 10.122, 15.535], [3.549, 3.06, 13.952], [6.803, 5.77, 12.973]]}, "structure_after_r2SCAN": {"cell_angstrom": [10.5, 10.5, 30.0], "elements": "O O O Si O O Si Si O O O O O O Si O O Si Si O O O Si O O Si Si Si Si O O O Si Si O O O O O O O O O Si O Si O O O O O O Si Si Si O Si O Si O Si O O Si O Si Si O O O O O O O Hf Hf O O O Hf O O O Hf O Hf Hf O O O O Hf O Hf O O Hf O Hf O Hf O O Hf O Hf O O O O O O Hf O O O O Hf Hf Hf O O O O O Hf O Hf O O O Hf Hf Hf O O Hf O Hf O O O O O Y O Y Ba O O O Y O O O Ba Ba O Ba O Y O", "tags": "010101000100110001111001111100000010100001110011001100111000000011110011212111122111122221111111211112222122122221112211222111121211211221221121111111111111111111", "positions_angstrom": [[1.491, 1.993, 9.1], [2.133, 4.324, 10.345], [9.067, 2.102, 5.594], [4.675, 8.97, 11.956], [9.126, 8.83, 7.752], [1.812, 6.117, 12.283], [10.117, 4.784, 8.476], [3.852, 3.66, 6.763], [1.049, 8.034, 7.818], [4.132, 10.121, 10.931], [8.272, 7.332, 5.751], [5.706, 0.946, 8.321], [7.601, 2.31, 9.845], [0.514, 10.078, 9.248], [5.2, 6.271, 7.378], [8.322, 10.027, 5.556], [3.523, 3.583, 8.323], [0.742, 0.881, 10.162], [2.39, 4.662, 11.908], [8.453, 3.839, 12.016], [8.849, 9.162, 11.996], [2.605, 4.09, 5.851], [10.39, 8.672, 8.754], [1.84, 0.744, 11.374], [9.221, 6.509, 12.2], [8.171, 3.755, 10.39], [8.455, 0.193, 11.585], [8.392, 5.255, 12.907], [1.323, 4.971, 6.225], [8.034, 4.657, 5.948], [4.728, 7.453, 6.372], [4.507, 6.543, 8.825], [7.152, 0.854, 9.072], [3.943, 8.838, 6.668], [2.47, 7.681, 10.289], [4.949, 4.838, 6.673], [9.686, 4.395, 9.973], [9.481, 3.463, 7.772], [6.614, 1.457, 5.875], [8.233, 0.871, 7.853], [0.058, 4.29, 5.486], [7.428, 10.346, 10.288], [7.596, 5.909, 16.865], [3.842, 7.881, 9.479], [1.112, 4.947, 7.853], [1.286, 8.006, 6.206], [9.818, 1.029, 10.986], [3.753, 2.227, 10.439], [4.82, 10.1, 6.241], [6.773, 6.34, 7.639], [7.024, 4.812, 10.027], [9.959, 7.759, 10.008], [9.26, 3.594, 6.155], [5.319, 1.043, 6.731], [2.673, 3.029, 9.538], [0.497, 7.261, 15.906], [3.463, 1.002, 11.447], [9.29, 6.03, 7.836], [9.034, 8.709, 6.127], [0.013, 8.662, 5.478], [8.076, 6.075, 6.755], [2.578, 8.879, 5.817], [1.52, 6.485, 5.728], [8.101, 0.973, 6.23], [3.353, 8.266, 12.692], [2.089, 7.635, 11.882], [9.755, 7.899, 11.622], [0.715, 8.382, 12.206], [3.565, 8.89, 8.247], [4.25, 2.17, 6.335], [5.857, 9.184, 12.929], [7.904, 0.907, 12.895], [6.776, 4.984, 23.677], [7.61, 1.581, 18.61], [4.064, 5.221, 23.777], [4.479, 8.606, 20.128], [8.358, 9.667, 18.85], [2.783, 8.268, 18.909], [0.137, 3.588, 16.478], [4.181, 1.318, 23.817], [8.088, -0.131, 23.819], [0.081, 9.898, 20.49], [7.452, 3.807, 20.619], [9.02, 4.995, 20.174], [8.044, 6.759, 19.44], [6.846, 6.911, 22.991], [1.282, 3.177, 22.208], [5.143, 6.934, 24.21], [10.362, 3.101, 23.796], [5.14, 6.748, 20.027], [2.441, 6.165, 20.77], [9.221, 1.225, 19.712], [0.179, 8.313, 18.473], [9.252, 8.356, 20.066], [8.17, 0.897, 21.452], [4.94, 3.235, 20.135], [9.439, 8.691, 23.612], [2.267, 3.288, 20.327], [3.981, 5.013, 19.862], [4.801, 0.99, 17.997], [3.698, 1.844, 19.55], [7.905, 7.669, 24.384], [8.191, 5.794, 21.846], [9.054, 4.72, 23.371], [5.571, 1.567, 22.384], [1.396, 9.958, 18.823], [2.595, 1.727, 22.735], [4.774, 5.008, 21.962], [-0.026, 6.812, 20.633], [2.21, 4.633, 23.214], [2.859, 10.11, 23.976], [8.363, 8.624, 21.902], [6.266, 3.489, 22.229], [5.618, 8.495, 18.07], [3.182, 8.929, 21.68], [9.835, 3.151, 19.524], [10.138, 6.38, 23.857], [4.054, 8.547, 23.446], [1.361, 6.667, 19.113], [6.418, 6.67, 18.266], [4.512, 3.268, 24.292], [5.372, 10.128, 23.937], [7.899, 2.908, 23.275], [1.993, 10.065, 16.887], [2.417, 5.117, 18.349], [6.574, -0.1, 18.114], [7.211, -0.027, 16.206], [9.266, 1.412, 23.154], [2.267, 1.929, 15.032], [0.086, -0.037, 23.764], [5.042, 2.185, 15.377], [3.396, 0.968, 16.327], [6.708, -0.272, 22.311], [0.939, 3.422, 18.244], [2.668, 2.302, 17.903], [2.757, 6.961, 23.672], [1.568, -0.169, 22.243], [10.353, 5.358, 18.488], [1.174, 6.438, 22.465], [5.679, 8.382, 22.044], [0.187, 1.537, 21.654], [10.381, 4.63, 21.756], [0.716, 8.407, 22.58], [5.728, 10.19, 20.226], [5.658, 5.738, 11.254], [3.995, 4.694, 12.24], [6.045, 0.34, 14.374], [10.321, 2.516, 14.034], [0.216, 1.041, 18.316], [5.123, 5.165, 18.105], [5.007, 7.913, 10.692], [9.732, 5.612, 16.262], [9.089, 4.841, 14.282], [1.763, 3.567, 12.864], [2.588, 0.329, 20.233], [3.064, 7.893, 16.017], [-0.74, 9.442, 16.247], [4.174, 1.3, 12.84], [6.558, 3.322, 17.172], [4.316, 9.99, 15.39], [3.678, 3.047, 13.965], [6.846, 5.7, 12.95]]}, "run_times": ["melt and quench of 2 cells with the learned potential PET-MAD, 64 runs (162 atoms): 2,029 to 4,530 s each on 4 vCPUs (AMD EPYC, Intel Xeon).", "r²SCAN relaxation, 128 runs (162 atoms): 105 to 1,453 s each on 16 vCPUs (AMD EPYC, Intel Xeon).", "HSE06 single point, 4 runs (162 atoms): 361 to 460 s each on 16 vCPUs (AMD EPYC)."]}